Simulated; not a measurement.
{"formula": "HfZrAl", "space_group": "P6_3/mmc", "property": "plasma frequency and Fermi velocity", "method": {"name": "r²SCAN", "program": "The DFT code and BoltzTraP2 26.3.1", "known_error": "In our tests on 28 metals, its plasma frequencies missed the measured ones by 13% in the median and were mostly too high, most of all in the magnets Fe and FeSn, at 1.7 and 2.6 times the measured."}, "notes": ["BoltzTraP2 interpolated the bands from 360 irreducible k-points. The sums over the Fermi surface are at 300 K, without spin–orbit coupling. The plasma frequency is Drude's, unscreened. All electrons are taken to have one mean free path λ, which isn't calculated. Correlations that make electrons heavier are left out."], "values": {"plasma_frequency_eV": 4.03, "rms_fermi_velocity_1e5_m_per_s": 3.86, "resistivity_times_mean_free_path_1e-16_ohm_m2": 12.1, "lowest_plasma_frequency_eV": 3.5, "highest_plasma_frequency_eV": 4.92, "resistivity_times_mean_free_path_along_best_axis_1e-16_ohm_m2": 8.75, "resistivity_times_mean_free_path_along_worst_axis_1e-16_ohm_m2": 14.9}, "structure": {"cell": {"a": 4.856, "c": 5.919}, "sites": [["Hf", "2c", "1/3", "2/3", 0.25], ["Zr", "2a", 0, 0, 0], ["Al", "2d", "1/3", "2/3", 0.75]], "relaxed_in": "r²SCAN", "starting_structure": "a calculated one from the Alexandria database"}, "ground_state": {"method": "r²SCAN", "program": "dft", "energy_above_hull_meV_per_atom": 46, "magnetic_order": "none"}, "notes_on_the_results": {"notes": ["The plasma frequency is 3.50 eV in the ab plane and 4.92 along c, with a root mean square of 4.03. On their own k-mesh, these sums have 0.84 states per eV and atom at the Fermi level.", "The resistivity times λ is 14.9 × 10⁻¹⁶ Ω m² in the ab plane and 8.75 along c, with a harmonic mean of 12.1."]}, "run_times": {"this_property": ["r²SCAN single point with band energies, 2 runs (6 atoms, 448 k-points): 10 s (bands at 70 k-points) and 11 s (bands at 144 k-points) on 4 vCPUs (AMD EPYC).", "r²SCAN single point with band energies, 3 runs (6 atoms, 448 k-points): from 7 s (bands at 360 k-points) to 9 s (bands at 320 k-points) on 16 vCPUs (AMD EPYC), summing to 24 s.", "BoltzTraP2, band interpolation and Boltzmann transport, 3 runs (6 atoms, 5 bands): from 3 s (70 irreducible k-points) to 4 s (144 irreducible k-points) on 4 vCPUs (AMD EPYC), summing to 10 s.", "Together these used 8.5 vCPU-minutes."]}}